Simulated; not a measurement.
{"formula": "MoSe2", "space_group": "P6_3/mmc", "property": "each d shell's own U and V, and the gap and moments with them", "method": {"name": "linear response for U and V, starting from the crystal as relaxed in r²SCAN+rVV10", "program": "dft", "settings": {"element": "Mo"}, "run_in": "PBEsol+U+V", "as_run": ["The DFT code calculated U and V by linear response in PBEsol, without spin and with no atom moved, and repeated that until they were self-consistent."], "by_quantity": ["band gap: PBEsol with its own U and V"], "in_general": "U, the repulsion within a d shell, and V, that with the ligands' p shells, come from their occupations' response to shifted levels, self-consistently in PBEsol, on the ground state's structure and magnetic order. A U belongs to its functional and orbitals, here the 2+ ions'. Gaps missed measured ones by 0.7 eV on average. A 3d oxide's valence top can be falsely O p, as in LiCoO₂. The DFT code calculates the states, their responses and each U and V. Our own scripts take means, gaps and orbitals' shares from its outputs, and the middle of any V that it gives only as a range.", "caveats": ["U and V are calculated, but the orbitals on which they act were chosen here partly for giving gaps nearer to some measured ones, perhaps including this crystal's."]}, "notes": ["The DFT code calculated U and V by linear response in PBEsol, without spin and with no atom moved, and repeated that until they were self-consistent."], "values": {"mean_U_by_linear_response_in_eV": 4.21, "mean_V_to_the_ligands_by_linear_response_in_eV": 0.52, "band_gap_by_PBEsol+U+V_in_eV": 1.09, "largest_moment_of_an_atom_by_PBEsol+U+V_in_μB": 0, "d_share_of_the_valence-band_top_by_PBEsol+U+V_in_%": 66}, "structure": {"cell": {"a": 3.305, "c": 13.092}, "sites": [["Mo", "2c", "1/3", "2/3", 0.25], ["Se", "4f", "1/3", "2/3", 0.6234]], "relaxed_in": "r²SCAN+rVV10", "starting_structure": "a calculated one from the Materials Project"}, "notes_on_the_results": {"notes": ["U: Mo 4.21 eV. V: Mo–Se 0.52 eV at 2.53 Å.", "Raising the d levels of one Mo atom drives electrons out of its shell at 1.01 per eV with the potential held, and at 0.205 once the other electrons have responded. U is roughly the difference of those two rates' reciprocals.", "Occupations of the natural d orbitals, out of 1: Mo, 4.89 electrons, 0.58, 0.49 × 2, 0.45 × 2 of each spin.", "Band gap: U and V give 1.09 eV, the same U alone gives 0.99 eV, and plain PBEsol gives 0.85 eV.", "Within 0.3 eV of the k-mesh's band edges, the valence band is 66% Mo d and 26% Se p, and the conduction band 63% Mo d and 29% Se p. Here d is counted on the 2+ ions' orbitals."]}, "run_times": {"this_calculation": ["PBEsol+U+V self-consistent Hubbard parameters by DFPT with ground states and bands (6 atoms, 16 k-points, 16-point q-mesh): 1.9 min on 4 vCPUs (AMD EPYC)."]}}